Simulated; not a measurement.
{"stack_from_the_bottom_up": "Mo(110) | 4 atomic planes of Ti(0001) | Mo(110)", "subject": "The electrical resistance and the adhesion of a thin crystalline layer between two conductors, as at the floor of a via in a chip's wiring.", "series": ["Conductors on both sides of 4 atomic planes of Ti(0001) (what changes is the conductor, and with it the match of the lattices)", "Mo(110) | 4 atomic planes of Ti(0001) | another conductor (what changes is that conductor, and with it the match of the lattices)", "Films of Ti(0001) between two crystals of Mo(110) (what changes is the film's thickness)", "Liners between two crystals of Mo(110) (what changes is the liner, which is one sheet, a film of about 1 nm, or a few such films)"], "method": {"structure": "Plane-wave PAW r²SCAN in our DFT code, at 0 K, with a smooth cutoff centred on 450 eV and no spin–orbit coupling. The slab has 206 atoms and 105 Å², with vacuum beyond it and a dipole correction. Its crystals share one plane lattice, at which each bulk was relaxed along the normal. Each lead's outer planes keep that bulk's spacing, and the upper ones move as one block. The rest was relaxed with 8 k-points in the plane and 0.2 eV of Gaussian smearing, without spin.", "search": "The learned potentials PET-MAD-XS and PET-MAD proposed forms, in 360 relaxations and short anneals. Those varied each crystal's translation and twin, and the number of each lead's atoms at its face (by whole formula units), which come from or go to its bulk. 2 of 2 independent searches ended within 0.01 J/m² of PET-MAD's lowest. r²SCAN relaxed 3 forms, and the lowest that kept both leads' crystals whole is given. The faces, their terminations and orientation, and the repeat were chosen, and not searched. The interfaces were kept sharp, so mixing and reaction weren't tried.", "resistance": "Landauer transmission at zero bias between two semi-infinite perfect crystals, from plane-wave PAW DFT in our DFT code, in r²SCAN, PBEsol and LAK (the meta-GGA of Lebeda, Aschebrock and Kümmel), all on one structure. The junction's potential comes from a slab of 356 atoms, with about 15 Å or more of each crystal, k-points that span 38 Å or more, a Gaussian smearing of 0.1 eV and no search for lower electronic states. Each crystal's potential comes from a bulk run of its own. The plane waves fade out smoothly around 450 eV in r²SCAN, 330 eV in PBEsol and 570 eV in LAK. The conductance per area, G, is averaged over the electrons' energies at 300 K, with the atoms at rest, and is summed over 50 inequivalent k-points in r²SCAN, on a fixed mesh of 12×8. With G₁ and G₂ the perfect crystals' ballistic conductances, the specific resistance is 1/G − (1/G₁ + 1/G₂)/2, a formula that takes the arriving electrons' directions to be randomised. 1 fΩ m² is 10⁻¹⁵ Ω m².", "adhesion": "The work of adhesion parts two materials. A bare lead is left with a perfect, pure face, for which any atoms come from or go to its bulk, and a film stays on its other side. The stack has the same layers from both ends, so only its upper side was parted. Each half keeps the stack's plane lattice, and was shaken and relaxed by r²SCAN, with no search for reconstructions. The energies are single points with 18 k-points and 0.15 eV of smearing, extrapolated to none, each with a search for lower electronic states, which tries other magnetic orders in r²SCAN only. PBEsol and RPBE use r²SCAN's structures, scaled evenly to their own mean volume of the two leads."}, "checks_and_errors": {"resistance": "This method missed its lab check. On sharp joins of 27 pairs of elemental metals, the main method differed from the resistances measured in cold, mostly sputtered multilayers by a factor of 1.8 on average, with 16 too high, and several off by over threefold. A magnet counted by a quarter of the sum of its two spins' resistances. Without the 4 pairs that mix most in those samples the mean factor was 1.6. Where two pairs' measurements differ by over 75%, it ordered them rightly 83% of the time. Through a layer of h-BN it was many orders of magnitude under the one measurement, whose transferred sheet may not have been in clean contact. We found no usable measurement for a conducting liner, a residue or a compound's join. As a second code, SIESTA with TBtrans repeated 88 of our smaller junctions in PBEsol, on the same structures and by the same formula. Of those, 53 had a liner or residue, and 81 were drawn at random. It gave no result on 2 more. It hadn't finished 2 more. Our DFT code's whole resistance differed from SIESTA's by a median 1.9%, and by at most 17%.", "adhesion": "Works of adhesion missed our lab check, on 12 similar pairs, nearly all with Cu. Clean cells at 0 K differed from the measurements, most of which were made hot, by 99% of their size on average (10 too high).", "our_tests_of_these_stacks": "In 12 stacks, longer leads with refined k-points moved the resistance by under 4%, but by 9% through graphene. In eight, denser k-points moved the work by under 1%. Relaxing 4 Å more of each lead moved the work by up to 3%, and the resistance by up to 4% in six joins and by 5, 9 and 21% through three crystalline films. In 11 such stacks drawn at random, a search of twice the effort from another seed found a form over 0.01 J/m² lower once, by 0.08 J/m². The match matters more: Mo(001) | TiN(001) | Mo(001) had about three times the resistance and twice the adhesion with Mo[100] along TiN[110], atom for atom, as with their cube axes aligned, at 8:9 cells.", "limits": "The film has no vacancies or grain boundaries, and its atoms are at rest, so it lacks a real film's own resistivity, and its resistance needn't rise with its thickness. A real liner is often amorphous, off its formula or oxidised. A small repeat has no widely spaced misfit dislocations, and fixes the crystals' orientation and strain."}, "layers_in_r²SCAN": {"lower Mo": {"crystal": "bcc", "surface_cells": 15, "principal_strains_in_the_plane_percent": [0.2, -0.5], "strain_along_the_normal_percent": 0.1}, "Ti": {"crystal": "hcp", "surface_cells": 14, "principal_strains_in_the_plane_percent": [0.9, -0.4], "height_from_its_lowest_atom_to_its_highest_A": 7.06, "mean_and_largest_distance_of_an_atom_from_its_crystal's_site_A": [0.15, 0.34], "least_angle_between_its_closest_rows_and_those_of_the_crystal_below_deg": 0}, "upper Mo": {"crystal": "bcc", "surface_cells": 15, "principal_strains_in_the_plane_percent": [0.2, -0.5], "strain_along_the_normal_percent": 0.1, "least_angle_between_its_closest_rows_and_those_of_the_crystal_below_deg": 0}, "atoms_added_to_the_lower_and_the_upper_lead's_perfect_face": [0, 0]}, "resistance": {"by_method": {"r²SCAN": {"specific_resistance_fOhm_m2": 2.58, "conductance_per_fOhm_m2": 0.2898, "perfect_crystal's_ballistic_conductance_per_fOhm_m2": 1.15, "percent_of_channels_reflected": 74.8, "change_in_the_resistance_on_every_other_k_point_percent": -0.3}, "PBEsol": {"specific_resistance_fOhm_m2": 2.24, "conductance_per_fOhm_m2": 0.3255, "perfect_crystal's_ballistic_conductance_per_fOhm_m2": 1.2, "percent_of_channels_reflected": 72.8, "change_in_the_resistance_on_every_other_k_point_percent": -0.2}, "LAK": {"specific_resistance_fOhm_m2": 2.96, "conductance_per_fOhm_m2": 0.2584, "perfect_crystal's_ballistic_conductance_per_fOhm_m2": 1.1, "percent_of_channels_reflected": 76.5, "change_in_the_resistance_on_every_other_k_point_percent": -2.1}}, "range_across_methods_as_percent_of_their_mean": 28.0, "what_it_adds_to_a_via_of_10_by_10_nm_in_r²SCAN_ohm": 25.8}, "adhesion": {"Ti | upper Mo": {"work_of_adhesion_J_m2": {"r²SCAN": 4.77, "PBEsol": 5.12, "RPBE": 4.25}, "work_functions_of_the_parted_faces_in_r²SCAN_eV": {"lower half": 4.01, "upper half": 4.55}}}, "with_copper_for_comparison": {"Cu(111) | 4 atomic planes of Ti(0001) | Cu(111)": {"specific_resistance_fOhm_m2": {"r²SCAN": 4.98, "PBEsol": 4.11, "LAK": 5.56}, "work_of_adhesion_J_m2": {"r²SCAN": 3.36, "PBEsol": 3.64, "RPBE": 2.73}}}, "bonds_and_charges_in_r²SCAN": {"lower Mo | Ti": {"spacing_of_the_two_first_layers_A": 2.28, "their_ranges_of_heights_A": [0.09, 0.12], "pairs_of_the_two_materials": {"Mo-Ti": {"shortest_A": 2.65, "within_3.48_A": {"per_nm2": 48.6, "mean_A": 2.95}}}, "atoms_at_the_interface": {"lower Mo": {"Mo": {"atoms": 15}}, "Ti": {"Ti": {"atoms": 14}}}}, "Ti | upper Mo": {"spacing_of_the_two_first_layers_A": 2.28, "their_ranges_of_heights_A": [0.12, 0.09], "pairs_of_the_two_materials": {"Ti-Mo": {"shortest_A": 2.65, "within_3.48_A": {"per_nm2": 48.6, "mean_A": 2.95}}}, "atoms_at_the_interface": {"Ti": {"Ti": {"atoms": 14}}, "upper Mo": {"Mo": {"atoms": 15}}}}, "the leads' deeper relaxed planes": {"lower Mo": {"Mo": {"atoms": 30}}, "upper Mo": {"Mo": {"atoms": 30}}}}, "notes": ["r²SCAN found moments of up to 1.4 μB in the lower half, counting the slab's far faces.", "RPBE found moments of up to 1.0 μB in the lower half, counting the slab's far faces."], "structure": {"about": "The relaxed slab. Its first 30 atoms and its next 30 are perfect crystal, which the lower and the upper lead continue.", "cell_A": [[7.7343, 0.0, 0.0], [0.0, 13.5799, 0.0], [0.0, 0.0, 43.0]], "atoms_A": [["Mo", 5.156, 9.959, 8.731], ["Mo", 0.0, 10.864, 8.731], ["Mo", 2.578, 11.769, 8.731], ["Mo", 5.156, 12.675, 8.731], ["Mo", 0.0, 0.0, 8.731], ["Mo", 2.578, 0.905, 8.731], ["Mo", 5.156, 1.811, 8.731], ["Mo", 0.0, 2.716, 8.731], ["Mo", 2.578, 3.621, 8.731], ["Mo", 5.156, 4.527, 8.731], ["Mo", 0.0, 5.432, 8.731], ["Mo", 2.578, 6.337, 8.731], ["Mo", 5.156, 7.243, 8.731], ["Mo", 0.0, 8.148, 8.731], ["Mo", 2.578, 9.053, 8.731], ["Mo", 6.445, 9.053, 6.5], ["Mo", 1.289, 9.959, 6.5], ["Mo", 3.867, 10.864, 6.5], ["Mo", 6.445, 11.769, 6.5], ["Mo", 1.289, 12.675, 6.5], ["Mo", 3.867, 0.0, 6.5], ["Mo", 6.445, 0.905, 6.5], ["Mo", 1.289, 1.811, 6.5], ["Mo", 3.867, 2.716, 6.5], ["Mo", 6.445, 3.621, 6.5], ["Mo", 1.289, 4.527, 6.5], ["Mo", 3.867, 5.432, 6.5], ["Mo", 6.445, 6.337, 6.5], ["Mo", 1.289, 7.243, 6.5], ["Mo", 3.867, 8.148, 6.5], ["Mo", 3.156, 4.789, 33.585], ["Mo", 5.735, 5.694, 33.585], ["Mo", 0.578, 6.6, 33.585], ["Mo", 3.156, 7.505, 33.585], ["Mo", 5.735, 8.41, 33.585], ["Mo", 0.578, 9.316, 33.585], ["Mo", 3.156, 10.221, 33.585], ["Mo", 5.735, 11.126, 33.585], ["Mo", 0.578, 12.032, 33.585], ["Mo", 3.156, 12.937, 33.585], ["Mo", 5.735, 0.262, 33.585], ["Mo", 0.578, 1.168, 33.585], ["Mo", 3.156, 2.073, 33.585], ["Mo", 5.735, 2.978, 33.585], ["Mo", 0.578, 3.884, 33.585], ["Mo", 1.867, 5.694, 35.816], ["Mo", 4.445, 6.6, 35.816], ["Mo", 7.024, 7.505, 35.816], ["Mo", 1.867, 8.41, 35.816], ["Mo", 4.445, 9.316, 35.816], ["Mo", 7.024, 10.221, 35.816], ["Mo", 1.867, 11.126, 35.816], ["Mo", 4.445, 12.032, 35.816], ["Mo", 7.024, 12.937, 35.816], ["Mo", 1.867, 0.262, 35.816], ["Mo", 4.445, 1.168, 35.816], ["Mo", 7.024, 2.073, 35.816], ["Mo", 1.867, 2.978, 35.816], ["Mo", 4.445, 3.884, 35.816], ["Mo", 7.024, 4.789, 35.816], ["Mo", 1.306, 12.673, 15.44], ["Mo", 3.918, 0.002, 15.438], ["Mo", 6.525, 0.912, 15.43], ["Mo", 1.384, 1.815, 15.411], ["Mo", 3.952, 2.707, 15.38], ["Mo", 6.502, 3.615, 15.385], ["Mo", 1.314, 4.528, 15.404], ["Mo", 3.862, 5.435, 15.403], ["Mo", 6.415, 6.34, 15.383], ["Mo", 1.228, 7.252, 15.353], ["Mo", 3.78, 8.152, 15.359], ["Mo", 6.351, 9.044, 15.393], ["Mo", 1.209, 9.947, 15.412], ["Mo", 3.815, 10.855, 15.426], ["Mo", 6.426, 11.763, 15.436], ["Mo", 2.574, 11.772, 13.222], ["Mo", 5.16, 12.677, 13.225], ["Mo", 0.01, 0.003, 13.224], ["Mo", 2.592, 0.908, 13.215], ["Mo", 5.174, 1.815, 13.205], ["Mo", 0.024, 2.724, 13.193], ["Mo", 2.6, 3.63, 13.172], ["Mo", 5.168, 4.531, 13.152], ["Mo", -0.005, 5.429, 13.145], ["Mo", 2.56, 6.326, 13.151], ["Mo", 5.131, 7.23, 13.168], ["Mo", 7.71, 8.141, 13.179], ["Mo", 2.561, 9.053, 13.188], ["Mo", 5.143, 9.959, 13.203], ["Mo", 7.724, 10.865, 13.216], ["Mo", 3.863, 10.87, 10.971], ["Mo", 6.444, 11.774, 10.974], ["Mo", 1.291, 12.676, 10.975], ["Mo", 3.872, -0.001, 10.975], ["Mo", 6.452, 0.902, 10.973], ["Mo", 1.293, 1.805, 10.969], ["Mo", 3.868, 2.708, 10.962], ["Mo", 6.443, 3.612, 10.957], ["Mo", 1.286, 4.519, 10.954], ["Mo", 3.867, 5.431, 10.953], ["Mo", 6.447, 6.341, 10.951], ["Mo", 1.289, 7.25, 10.953], ["Mo", 3.863, 8.155, 10.959], ["Mo", 6.438, 9.06, 10.965], ["Mo", 1.282, 9.965, 10.969], ["Ti", 4.454, 6.962, 17.649], ["Ti", 1.548, 5.951, 17.717], ["Ti", 6.344, 4.912, 17.751], ["Ti", 3.409, 3.902, 17.708], ["Ti", 0.569, 2.93, 17.691], ["Ti", 5.551, 1.974, 17.686], ["Ti", 2.838, 1.017, 17.691], ["Ti", 0.142, 0.062, 17.689], ["Ti", 5.199, 12.696, 17.684], ["Ti", 2.534, 11.747, 17.679], ["Ti", 7.601, 10.794, 17.673], ["Ti", 4.924, 9.846, 17.661], ["Ti", 2.236, 8.9, 17.639], ["Ti", 7.251, 7.939, 17.63], ["Ti", 5.36, 8.263, 19.94], ["Ti", 2.565, 7.31, 19.935], ["Ti", 7.454, 6.313, 19.947], ["Ti", 4.608, 5.295, 19.963], ["Ti", 1.813, 4.285, 20.0], ["Ti", 6.781, 3.31, 20.038], ["Ti", 4.031, 2.372, 20.032], ["Ti", 1.288, 1.42, 20.019], ["Ti", 6.288, 0.469, 20.013], ["Ti", 3.567, 13.095, 20.013], ["Ti", 0.848, 12.134, 20.003], ["Ti", 5.858, 11.17, 19.989], ["Ti", 3.125, 10.204, 19.975], ["Ti", 0.388, 9.225, 19.956], ["Ti", 4.275, 6.943, 22.284], ["Ti", 1.523, 6.005, 22.28], ["Ti", 6.489, 5.026, 22.32], ["Ti", 3.693, 4.016, 22.355], ["Ti", 0.844, 2.997, 22.372], ["Ti", 5.736, 2.003, 22.382], ["Ti", 2.942, 1.052, 22.376], ["Ti", 0.183, 0.088, 22.36], ["Ti", 5.181, 12.689, 22.341], ["Ti", 2.448, 11.724, 22.327], ["Ti", 7.459, 10.76, 22.313], ["Ti", 4.74, 9.799, 22.304], ["Ti", 2.019, 8.846, 22.304], ["Ti", 7.017, 7.894, 22.298], ["Ti", 5.469, 8.298, 24.626], ["Ti", 2.755, 7.341, 24.631], ["Ti", -0.002, 6.384, 24.626], ["Ti", 4.886, 5.41, 24.607], ["Ti", 1.949, 4.398, 24.565], ["Ti", 6.744, 3.358, 24.606], ["Ti", 3.845, 2.352, 24.67], ["Ti", 1.054, 1.375, 24.688], ["Ti", 6.072, 0.415, 24.677], ["Ti", 3.386, 13.049, 24.655], ["Ti", 0.708, 12.101, 24.644], ["Ti", 5.777, 11.148, 24.638], ["Ti", 3.111, 10.199, 24.633], ["Ti", 0.433, 9.252, 24.628], ["Mo", 7.09, 2.066, 26.966], ["Mo", 1.902, 2.978, 26.936], ["Mo", 4.455, 3.883, 26.915], ["Mo", 7.003, 4.79, 26.912], ["Mo", 1.816, 5.703, 26.93], ["Mo", 4.365, 6.612, 26.938], ["Mo", 6.931, 7.504, 26.908], ["Mo", 1.789, 8.406, 26.888], ["Mo", 4.396, 9.316, 26.88], ["Mo", 7.008, 10.225, 26.877], ["Mo", 1.887, 11.135, 26.881], ["Mo", 4.499, 12.044, 26.89], ["Mo", 7.105, 12.951, 26.904], ["Mo", 1.965, 0.275, 26.922], ["Mo", 4.537, 1.167, 26.955], ["Mo", 5.756, 2.992, 29.164], ["Mo", 0.586, 3.89, 29.171], ["Mo", 3.148, 4.787, 29.166], ["Mo", 5.715, 5.688, 29.147], ["Mo", 0.557, 6.593, 29.124], ["Mo", 3.14, 7.502, 29.113], ["Mo", 5.723, 8.41, 29.102], ["Mo", 0.57, 9.315, 29.093], ["Mo", 3.155, 10.221, 29.092], ["Mo", 5.74, 11.126, 29.095], ["Mo", 0.59, 12.032, 29.101], ["Mo", 3.172, 12.938, 29.113], ["Mo", 5.753, 0.265, 29.128], ["Mo", 0.604, 1.176, 29.137], ["Mo", 3.184, 2.088, 29.147], ["Mo", 4.446, 3.886, 31.363], ["Mo", 7.028, 4.797, 31.363], ["Mo", 1.871, 5.705, 31.36], ["Mo", 4.447, 6.609, 31.354], ["Mo", 7.021, 7.512, 31.347], ["Mo", 1.862, 8.415, 31.343], ["Mo", 4.442, 9.318, 31.342], ["Mo", 7.023, 10.221, 31.341], ["Mo", 1.869, 11.123, 31.342], ["Mo", 4.451, 12.026, 31.345], ["Mo", 7.032, 12.932, 31.347], ["Mo", 1.876, 0.257, 31.351], ["Mo", 4.451, 1.162, 31.357], ["Mo", 7.025, 2.067, 31.363], ["Mo", 1.867, 2.975, 31.365]]}, "run_times": ["r²SCAN relaxation of a bulk crystal, in our DFT code, 2 runs (1 to 2 atoms): 4 to 5 s each on 8 vCPUs (AMD EPYC).", "r²SCAN relaxation of the bulk crystals on their common plane lattice, in our DFT code (1 atoms): 38 s on 16 vCPUs (AMD EPYC).", "search for the stack's forms with the learned potentials PET-MAD-XS and PET-MAD, 2 runs (206 atoms): 755 to 900 s each on 16 vCPUs (AMD EPYC).", "r²SCAN relaxation of the stack, in our DFT code, 3 runs (206 atoms): 44 to 56 s each on one H200.", "r²SCAN single point, in our DFT code, 4 runs (75 to 206 atoms): 41 to 190 s each on one H200.", "r²SCAN relaxation of one of the parted halves, in our DFT code, 3 runs (75 to 131 atoms): 10 to 46 s each on one H200.", "PBEsol relaxation of a bulk crystal, in our DFT code (1 atoms): 6 s on 8 vCPUs (AMD EPYC).", "PBEsol single point, in our DFT code, 3 runs (75 to 206 atoms): 23 to 63 s each on one H200.", "RPBE relaxation of a bulk crystal, in our DFT code (1 atoms): 6 s on 8 vCPUs (AMD EPYC).", "RPBE single point, in our DFT code, 3 runs (75 to 206 atoms): 22 to 66 s each on one H200.", "r²SCAN transmission in our DFT code (356 atoms): 190 s on one H200.", "PBEsol transmission in our DFT code (356 atoms): 172 s on one H200.", "LAK transmission in our DFT code (356 atoms): 267 s on one H200."]}